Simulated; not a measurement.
{"formula": "Hf", "space_group": "P6_3/mmc", "property": "sound speeds, the Debye temperature, and rough estimates of the thermal conductivity", "method": {"name": "Christoffel's equation for sound, starting from the crystal as relaxed in r²SCAN", "program": "dft", "run_in": "r²SCAN", "by_quantity": ["Debye temperature, longitudinal speed of sound, transverse speed of sound: r²SCAN, from the elastic constants"], "in_general": "The elastic constants, from strained cells in the ground state's own method, give the speeds and the Debye temperature. Cahill's model gives the conductivity of a glass, and Slack's formula a rough one for the crystal, with no scattering calculated and the anharmonicity guessed from Poisson's ratio. In our test on 51 measured crystals, with r²SCAN's elastic constants, Slack's was typically off by a factor of 2.6, either way. The ground state's own program gives the stresses. Our own scripts fit the elastic constants to them, and apply the published formulas."}, "structure": {"cell": {"a": 3.198, "c": 5.047}, "sites": [["Hf", "2c", "1/3", "2/3", 0.25]], "relaxed_in": "r²SCAN", "starting_structure": "a measured one from the Crystallography Open Database"}, "values": {"longitudinal_sound_speed_of_a_polycrystal_in_km/s": 3.82, "shear_sound_speed_of_a_polycrystal_in_km/s": 2.16, "Debye_mean_of_the_sound_speeds_in_km/s": 2.4, "highest_sound_speed_in_any_direction_in_km/s": 3.92, "lowest_sound_speed_in_any_direction_in_km/s": 2.13, "acoustic_impedance_of_a_polycrystal_in_MRayl": 50.6, "Debye_temperature_from_the_elastic_constants_in_K": 254, "least_lattice_thermal_conductivity_at_300_K_by_Cahill's_model_in_W/(m_K)": 0.54, "lattice_thermal_conductivity_at_300_K_by_Slack's_formula_in_W/(m_K)": null}, "notes_on_the_results": {"notes": ["Sound, from the elastic constants by the DFT code's r²SCAN: in a polycrystal 3.82 km/s lengthwise and 2.16 in shear, from a bulk modulus of 111 GPa, a shear modulus of 62.0 GPa and a density of 13.26 g/cm³. Its acoustic impedance is 50.6 MRayl.", "The three waves' speeds in km/s are 3.81, 2.14 and 2.13 along a; 3.92, 2.14 and 2.14 along c. Over all directions they range from 2.13 to 3.92.", "Debye temperature: 254 K, from a mean speed of 2.40 km/s, which is over the single crystal's directions and weights the slowest waves most.", "Cahill's model gives 0.54 W/(m K) at 300 K for the conductivity that its lattice would have as a glass, which is roughly the least that it could have.", "In r²SCAN it is a metal, whose electrons carry and scatter heat, so Slack's estimate is left out."]}, "run_times": {"this_calculation": ["r²SCAN relaxation in a fixed cell for the elastic constants, 4 runs (2 atoms, 10,816 k-points): from 10 s (1 step) to 2.0 min (3 steps) on 16 vCPUs, summing to 4.5 min."]}}